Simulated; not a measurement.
{"formula": "InSbSe", "space_group": "Pm", "property": "Seebeck coefficient against doping and temperature", "of": {"carriers": "holes"}, "method": {"name": "Boltzmann equation at a constant relaxation time, on HSE06's bands with spin–orbit coupling, as our own script fitted them to its levels and r²SCAN's", "program": "The DFT code and BoltzTraP2 26.3.1"}, "notes": ["BoltzTraP2 interpolated the bands from 432 k-points that symmetry leaves distinct, and misses further points near the edges by about 1 meV.", "Each mass is that of one parabolic band with as many holes and the same conductivity or Seebeck coefficient.", "The values without an axis are for grains of all orientations side by side. In so low a symmetry the axes are the conductivity's principal ones, which are found anew at each doping and temperature.", "While one sign of carrier conducts, the coefficient depends on how the relaxation time changes with energy, and not on its length. The second set of values has scattering in proportion to the density of states, which in doped crystals missed measurements by more, nearly always falling short, and sometimes had the wrong sign.", "The highest power factor is sought among the dopings of 10¹⁷ to 10²¹ per cm³ that give the coefficient the carriers' own sign, and leave the Fermi level within 0.5 eV of the gap.", "Doping only moves the Fermi level in the static crystal's bands, which is crude at 10²¹ per cm³. Phonon drag and polarons are left out, and whether the crystal can be so doped or so heated isn't calculated.", "The remaining notes are on the crystal's structure and ground state.", "Without spin–orbit coupling, a narrow gap in r²SCAN+rVV10 of a compound of Sb, Te, Hg or Tl can be too wide as well as too narrow."], "caution": "Some of these results are doubtful; see the notes after them.", "structure": {"cell": {"a": 6.799, "b": 4.072, "c": 7.56, "beta": 106.9}, "sites": [["In", "1a", 0, 0, 0], ["In", "1b", 0.4662, 0.5, 0.0224], ["Sb", "1a", 0.2002, 0, 0.3854], ["Sb", "1b", 0.4986, 0.5, 0.401], ["Se", "1a", 0.5966, 0, 0.864], ["Se", "1b", 0.0806, 0.5, 0.8069]], "relaxed_in": "r²SCAN+rVV10", "starting_structure": "a calculated one from the Alexandria database"}, "values": {"net_doping_per_cm3": [1e+18, 1e+19, 1e+20, 1e+21], "seebeck_coefficient_microvolt_per_K": {"300 K": [477, 281, 108, 23], "600 K": [563, 366, 178, 46], "900 K": [613, 416, 224, 69]}, "seebeck_coefficient_with_scattering_by_density_of_states_microvolt_per_K": {"300 K": [436, 242, 77, 8], "600 K": [517, 320, 135, 15], "900 K": [561, 366, 174, 24]}, "seebeck_coefficient_by_axis_microvolt_per_K": {"best conducting": {"300 K": [476, 280, 108, 21], "600 K": [561, 363, 175, 41], "900 K": [609, 412, 219, 59]}, "second": {"300 K": [470, 274, 104, 29], "600 K": [559, 362, 177, 56], "900 K": [615, 418, 228, 84]}, "third": {"300 K": [508, 311, 126, 18], "600 K": [586, 388, 193, 42], "900 K": [627, 430, 233, 72]}}, "conductivity_over_relaxation_time_1e18_per_ohm_m_s": {"300 K": [0.044, 0.44, 4.3, 32], "600 K": [0.042, 0.42, 4.1, 31], "900 K": [0.039, 0.39, 3.8, 30]}, "conductivity_over_relaxation_time_by_axis_1e18_per_ohm_m_s": {"best conducting": {"300 K": [0.076, 0.75, 7.3, 52], "600 K": [0.072, 0.71, 6.9, 50], "900 K": [0.066, 0.66, 6.4, 47]}, "second": {"300 K": [0.044, 0.43, 4.0, 32], "600 K": [0.04, 0.4, 3.8, 31], "900 K": [0.037, 0.37, 3.6, 30]}, "third": {"300 K": [0.012, 0.12, 1.5, 12], "600 K": [0.014, 0.14, 1.5, 12], "900 K": [0.015, 0.15, 1.5, 12]}}, "undoped_seebeck_coefficient_microvolt_per_K": {"900 K": -227}, "undoped_seebeck_coefficient_with_scattering_by_density_of_states_microvolt_per_K": {"900 K": -552}, "undoped_seebeck_coefficient_by_axis_microvolt_per_K": {"best conducting": {"900 K": -44}, "second": {"900 K": -312}, "third": {"900 K": -459}}, "undoped_conductivity_over_relaxation_time_1e18_per_ohm_m_s": {"900 K": 0.0016}, "undoped_conductivity_over_relaxation_time_by_axis_1e18_per_ohm_m_s": {"best conducting": {"900 K": 0.0021}, "second": {"900 K": 0.0017}, "third": {"900 K": 0.001}}, "undoped_carriers_of_each_sign_per_cm3": {"900 K": 1.5e+16}, "fermi_level_below_the_valence_band_top_eV": {"300 K": [-0.08, -0.02, 0.08, 0.37], "600 K": [-0.22, -0.09, 0.05, 0.36], "900 K": [-0.37, -0.19, 0.01, 0.35]}, "conductivity_mass_in_electron_masses": {"300 K": [0.65, 0.65, 0.66, 0.87], "600 K": [0.67, 0.67, 0.69, 0.9], "900 K": [0.71, 0.72, 0.73, 0.95]}, "seebeck_mass_in_electron_masses": {"300 K": [0.88, 0.88, 0.86, 0.77], "600 K": [0.86, 0.86, 0.85, 0.78], "900 K": [0.85, 0.85, 0.84, 0.79]}, "highest_power_factor_over_relaxation_time_1e10_W_per_m_K2_s": {"300 K": 5.2, "600 K": 13, "900 K": 22}, "doping_at_that_power_factor_per_cm3": {"300 K": 6e+19, "600 K": 2e+20, "900 K": 3e+20}, "seebeck_coefficient_at_that_power_factor_microvolt_per_K": {"300 K": 143, "600 K": 145, "900 K": 154}, "gap_of_these_bands_eV": 1.3}, "ground_state": {"method": "r²SCAN+rVV10", "program": "dft", "energy_above_hull_meV_per_atom": 29, "magnetic_order": "none"}, "notes_on_the_results": {"notes": ["The bands are r²SCAN's, corrected by a fit to HSE06's own levels at 47 k-points. Near the edges the fit misses a point that is left out of it by about 2 meV, on average.", "The bands have a gap of 1.30 eV, against a gap of 1.04 eV in r²SCAN with spin–orbit coupling.", "Within 0.3 eV of their top, the valence bands have maxima at the zone-boundary point k = (0.5, 0, 0) (one valley). Here k is in the reciprocal axes of the conventional cell. Valleys with a barrier of under 15 meV between them count as one.", "The undoped values hang on the gap, and the coefficient above all on the assumption that electrons and holes have the same relaxation time. At 900 K they hold only for a perfect crystal, since a real one's defects can outnumber so few carriers. At 300 and 600 K the gap is too wide for the sums to give them."], "on_the_method": {"known_error": "In our only tests with gaps over 1 eV in r²SCAN, on three oxides and TiCoSb, whose gaps reach 2.2 eV, it fell short of all 14 measured coefficients, typically by a third."}}, "run_times": {"this_property": ["r²SCAN single point, 2 runs (6 atoms): 9 s (50 k-points) and 12 s (200 k-points) on 4 vCPUs (AMD EPYC).", "r²SCAN single point with band energies, 2 runs (6 atoms, 50 k-points): 8 s (bands at 32 k-points) and 22 s (bands at 103 k-points) on 4 vCPUs (AMD EPYC).", "r²SCAN+SOC single point with band energies, 7 runs (6 atoms, 50 k-points): from 12 s (bands at 16 k-points) to 35 s (bands at 114 k-points) on 16 vCPUs (AMD EPYC), summing to 2.8 min.", "r²SCAN+SOC single point with band energies, 2 runs (6 atoms, 50 k-points): 27 s (bands at 4 k-points) and 31 s (bands at 11 k-points) on 4 vCPUs (AMD EPYC).", "Gaussian-process model of a hybrid's correction to the bands, 3 runs: 2 s each on 4 vCPUs (AMD EPYC), summing to 6 s.", "HSE06+SOC single point with band energies, 2 runs (6 atoms, 24 k-points, light settings): 3.0 min (bands at 16 k-points) and 3.3 min (bands at 20 k-points) on 16 vCPUs (AMD EPYC).", "BoltzTraP2, band interpolation and Boltzmann transport (6 atoms, 12 bands, 432 irreducible k-points): 28 s on 4 vCPUs (AMD EPYC).", "BoltzTraP2, band interpolation and search for valleys (6 atoms, 12 bands, 432 irreducible k-points): 21 s on 4 vCPUs (AMD EPYC).", "Together these used 2.6 vCPU-hours."]}}